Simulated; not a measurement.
{"formula": "BaLu2O4", "space_group": "Pnma", "property": "orbital make-up of the electronic states", "method": {"name": "r²SCAN, with Löwdin's projections of the states", "program": "our DFT code", "known_error": "In our tests on 61 crystals, our DFT code and VASP agreed within 0.05 eV on a centre and 1 point on a share nine times in ten, but another choice of orbitals often changes a share by 10 to 60% of itself, and typically moves a centre by 0.1 eV, or by 0.3 for an early metal's d and 0.7 for a metal's p."}, "notes": ["Our DFT code projects the states on free atoms' orbitals, made orthogonal by Löwdin's method, and our own script averages over energy, so counts and shares are approximate.", "A shell's centre is the mean energy of the middle 80% of its filled states, over all its element's atoms, and its marks are the means around their 10% and 90% points. Its count includes its share of the bonds, so a formally empty shell has one too.", "What a shell has below the lowest energy that is counted, as in the 2s bands of N, O and F, is left out, so its count can be short.", "Energies are from the valence-band top, and states are counted down to −12 eV, or −17 for Ba 5p. A shell may have gaps between its marks, so its centre is a mean and needn't be a level. Weight in a distant band can pull a mark far out, and the centre too.", "The shares of the highest filled and the lowest empty state are means over any states that are degenerate with them. Those within 0.3 eV can differ, since a flatter band nearby can outweigh that state.", "The rest of the states lies in shells that aren't named, such as most elements' outer s, or in no orbital, as between the atoms. Most metals' empty p shells aren't projected on, so their neighbours' counts and shares take in part of that weight.", "The empty d shell of Ba is projected on for the shares, and not for the counts.", "The d shells of Ba and Lu are wide enough to take in part of the neighbours' states, so their weight in the filled states can be too high.", "r²SCAN puts Lu's filled 4f levels too high, so their centre is too shallow, and their share of the highest filled states can be too high.", "These states are calculated without spin–orbit coupling, which would split Ba 5p and Lu 4f.", "The remaining notes are on the crystal's structure and ground state.", "The gap in r²SCAN is typically 20 to 30% too narrow, by our tests."], "caution": "The crystal's structure or ground state is in some doubt; see the notes after the results.", "values": {"filled_shells": {"Ba 5p": {"electrons_per_atom": 5.9, "centre_eV": -10.89, "lower_mark_eV": -11.6, "upper_mark_eV": -9.2}, "Lu 5d": {"electrons_per_atom": 1.3, "centre_eV": -2.39, "lower_mark_eV": -4.2, "upper_mark_eV": -1.1}, "Lu 4f": {"electrons_per_atom": 14.0, "centre_eV": -1.8, "lower_mark_eV": -2.2, "upper_mark_eV": -1.2}, "O 2p": {"electrons_per_atom": 5.1, "centre_eV": -1.81, "lower_mark_eV": -3.1, "upper_mark_eV": -0.5}}, "shares_within_0.3_eV_of_the_valence_band_top_percent": {"O 2p": 75, "Lu 4f": 21, "Lu 5d": 1, "Ba 5d": 1, "the rest": 2}, "shares_within_0.3_eV_of_the_conduction_band_bottom_percent": {"Ba 5d": 61, "Lu 5d": 30, "O 2p": 5, "the rest": 5}, "shares_of_the_highest_filled_state_percent": {"O 2p": 77, "Lu 4f": 18, "Lu 5d": 1, "Ba 5d": 1, "the rest": 3}, "shares_of_the_lowest_empty_state_percent": {"Ba 5d": 60, "Lu 5d": 31, "O 2p": 4, "the rest": 5}}, "structure": {"cell": {"a": 10.3, "b": 3.379, "c": 11.931}, "sites": [["Ba", "4c", 0.2464, 0.25, 0.1499], ["Lu", "4c", 0.0724, 0.25, 0.3897], ["Lu", "4c", 0.0781, 0.25, 0.8922], ["O", "4c", 0.07, 0.25, 0.5738], ["O", "4c", 0.2907, 0.25, 0.8461], ["O", "4c", 0.3865, 0.25, 0.5179], ["O", "4c", 0.4805, 0.25, 0.2825]], "relaxed_in": "r²SCAN", "starting_structure": "a calculated one from the Materials Project"}, "ground_state": {"method": "r²SCAN", "program": "our DFT code", "energy_above_hull_meV_per_atom": 0, "magnetic_order": "none"}, "notes_on_the_results": {"notes": ["The highest energy at which Ba 5p holds most of the states is −10.00 eV, and the next band begins 6.25 eV above that.", "The remaining notes are on the crystal's structure and ground state.", "Learned potentials relaxed some other structures of this formula and put them higher, and DFT didn't calculate them, so one may still be lower."]}, "run_times": {"this_property": ["Our DFT code, r²SCAN single point with density of states, 2 runs (28 atoms, 72 k-points, 480-point k-mesh for the density of states): 85 s to 2.9 min each on 16 vCPUs (AMD EPYC).", "Of these, the runs added for the analysis of the shells used 23 vCPU-minutes.", "Of these, the runs added for the analysis of the band edges used 46 vCPU-minutes."]}}